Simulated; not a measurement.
{"formula": "Rb3Cu2Br2Cl5", "space_group": "I4/mmm", "property": "plasma frequency and Fermi velocity", "method": {"name": "r²SCAN+U+rVV10 (U = 3 eV on Cu)", "program": "The DFT code and BoltzTraP2 26.3.1", "known_error": "In our tests on 28 metals, its plasma frequencies missed the measured ones by 13% in the median and were mostly too high, most of all in the magnets Fe and FeSn, at 1.7 and 2.6 times the measured."}, "notes": ["BoltzTraP2 interpolated the bands from 198 irreducible k-points. The sums over the Fermi surface are at 300 K, without spin–orbit coupling. The plasma frequency is Drude's, unscreened. All electrons are taken to have one mean free path λ, which isn't calculated. Correlations that make electrons heavier are left out.", "These figures depend on the U, and this method can leave a real Mott insulator metallic.", "These are the figures of the magnetic order that is given, and can change much with that order.", "The remaining notes are on the crystal's structure and ground state.", "r²SCAN+U+rVV10 can choose the wrong magnetic order, or give one to a crystal that really has none."], "caution": "Some of these results are doubtful; see the notes after them.", "values": {"plasma_frequency_eV": 1.73, "rms_fermi_velocity_1e5_m_per_s": 4.51, "resistivity_times_mean_free_path_1e-16_ohm_m2": 77.3, "lowest_plasma_frequency_eV": 0.05, "highest_plasma_frequency_eV": 2.12, "resistivity_times_mean_free_path_along_best_axis_1e-16_ohm_m2": 51.5, "resistivity_times_mean_free_path_along_worst_axis_1e-16_ohm_m2": null}, "structure": {"cell": {"a": 4.947, "c": 25.52}, "sites": [["Rb", "2a", 0, 0, 0], ["Rb", "4e", 0, 0, 0.1754], ["Cu", "4e", 0, 0, 0.4073], ["Br", "4e", 0, 0, 0.31], ["Cl", "2b", 0, 0, 0.5], ["Cl", "8g", 0, 0.5, 0.0904]], "relaxed_in": "r²SCAN+U+rVV10 (U = 3 eV on Cu)", "starting_structure": "a calculated one from the Alexandria database"}, "ground_state": {"method": "r²SCAN+U+rVV10", "program": "dft", "energy_above_hull_meV_per_atom": 32, "magnetic_order": "antiferromagnetic"}, "notes_on_the_results": {"notes": ["The plasma frequency is 2.12 eV in the ab plane and 0.05 along c, with a root mean square of 1.73. On their own k-mesh, these sums have 0.15 states per eV and atom at the Fermi level.", "The resistivity times λ is 51.5 × 10⁻¹⁶ Ω m² in the ab plane and 84000 along c, with a harmonic mean of 77.3. A product of over 999 isn't given as a value, since it is only rough, and the k-mesh's noise can make it far too low.", "A plasma frequency under 0.2 eV may be mostly the k-mesh's noise.", "The remaining notes are on the crystal's structure and ground state.", "The crystal comes out as a metal with its U, which suits insulators: a U favours moments, and an order of charges or orbitals that would open a gap can be missed."]}, "run_times": {"this_property": ["r²SCAN+U+rVV10 single point with band energies, 5 runs (12 atoms, 288 k-points, spin-polarised): from 34 s (bands at 35 k-points) to 2.9 min (bands at 320 k-points) on 16 vCPUs (Intel Xeon), summing to 8.4 min.", "BoltzTraP2, band interpolation and Boltzmann transport, 3 runs (12 atoms, 6 bands): from 2 s (35 irreducible k-points) to 4 s (198 irreducible k-points) on 4 vCPUs (AMD EPYC), summing to 9 s.", "Together these used 2.3 vCPU-hours."]}}